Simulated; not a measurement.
{"formula": "Mo4Mn3", "space_group": "P6/mmm", "property": "plasma frequency and Fermi velocity", "method": {"name": "r²SCAN", "program": "The DFT code and BoltzTraP2 26.3.1", "known_error": "In our tests on 28 metals, its plasma frequencies missed the measured ones by 13% in the median and were mostly too high, most of all in the magnets Fe and FeSn, at 1.7 and 2.6 times the measured."}, "notes": ["BoltzTraP2 interpolated the bands from 4017 irreducible k-points. The sums over the Fermi surface are at 300 K, without spin–orbit coupling, averaged over magnetic domains. The plasma frequency is Drude's, unscreened. All electrons are taken to have one mean free path λ, which isn't calculated. Correlations that make electrons heavier are left out.", "These are the figures of the magnetic order that is given, and can change much with that order.", "The remaining notes are on the crystal's structure and ground state.", "A non-collinear magnetic order, of which none was calculated, may be lower.", "r²SCAN can give a metal moments that are too large, or that the real one lacks, and can choose the wrong order."], "caution": "The crystal's structure or ground state is in some doubt; see the notes after the results.", "values": {"plasma_frequency_eV": 2.08, "rms_fermi_velocity_1e5_m_per_s": 2.06, "resistivity_times_mean_free_path_1e-16_ohm_m2": 26.8, "lowest_plasma_frequency_eV": 1.78, "highest_plasma_frequency_eV": 2.56, "resistivity_times_mean_free_path_along_best_axis_1e-16_ohm_m2": 22.7, "resistivity_times_mean_free_path_along_worst_axis_1e-16_ohm_m2": 29.4}, "structure": {"cell": {"a": 4.88, "c": 4.861}, "sites": [["Mo", "2c", "1/3", "2/3", 0], ["Mo", "2e", 0, 0, 0.245], ["Mn", "3g", 0.5, 0, 0.5]], "relaxed_in": "r²SCAN", "starting_structure": "a calculated one from the Alexandria database"}, "ground_state": {"method": "r²SCAN", "program": "dft", "energy_above_hull_meV_per_atom": 108, "magnetic_order": "antiferromagnetic"}, "notes_on_the_results": {"notes": ["The plasma frequency is 1.78 eV in the ab plane and 2.56 along c, with a root mean square of 2.08. On their own k-mesh, these sums have 0.56 states per eV and atom at the Fermi level.", "The resistivity times λ is 29.4 × 10⁻¹⁶ Ω m² in the ab plane and 22.7 along c, with a harmonic mean of 26.8.", "The remaining notes are on the crystal's structure and ground state.", "In its magnetic order, a distortion strains the crystal by up to 0.4% and shifts atoms by up to 0.08 Å, which is averaged out in the structure that is given."]}, "run_times": {"this_property": ["r²SCAN single point with band energies, 22 runs (14 atoms, 500 k-points, spin-polarised): from 40 s (bands at 71 k-points) to 1.9 min (bands at 402 k-points) on 16 vCPUs (AMD EPYC), summing to 31 min.", "BoltzTraP2, band interpolation and Boltzmann transport, 4 runs (14 atoms, 20 bands): from 6 s (71 irreducible k-points) to 21 s (1,408 irreducible k-points) on 4 vCPUs (AMD EPYC), summing to 42 s.", "BoltzTraP2, band interpolation and Boltzmann transport (14 atoms, 20 bands, 4,017 irreducible k-points): 66 s on 32 vCPUs (Intel Xeon).", "Together these used 9.0 vCPU-hours."]}}